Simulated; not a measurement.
{"formula": "Hg2PO3F", "space_group": "Ibam", "property": "Bader charges", "method": {"name": "r²SCAN, with Bader's analysis of the density", "program": "our DFT code", "known_error": "In our tests on over 100 crystals, our DFT code's and VASP's mean charges of an element differed by 0.01 e in the median, and by about 0.3 e at most, in perchlorates, where our DFT code's match a calculation with all the electrons."}, "notes": ["A Bader charge is not an oxidation state: in a salt it's usually smaller, and in an alloy it also counts how the atoms share the space.", "Our own script averages the atoms' charges, and gives any maximum of the density on a bond between two like atoms of a non-metal or metalloid to those atoms.", "The values leave out spin–orbit coupling.", "The remaining notes are on the crystal's structure and ground state.", "The gap in r²SCAN is typically 20 to 30% too narrow, by our tests."], "structure": {"cell": {"a": 9.245, "b": 12.407, "c": 8.674}, "sites": [["Hg", "16k", 0.2119, 0.1008, 0.2216], ["P", "8j", 0.0464, 0.7461, 0], ["O", "8j", 0.0614, 0.1629, 0], ["O", "16k", 0.137, 0.2591, 0.3532], ["F", "8j", 0.041, 0.3629, 0]], "relaxed_in": "r²SCAN", "starting_structure": "a measured one from the Crystallography Open Database"}, "values": {"mean_charges_e": {"Hg": 0.68, "P": 3.87, "O": -1.46, "F": -0.85}, "mean_basin_volumes_Å3": {"Hg": 27.9, "P": 2.9, "O": 15.2, "F": 17.2}}, "ground_state": {"method": "r²SCAN", "program": "our DFT code", "energy_above_hull_meV_per_atom": 0, "magnetic_order": "none"}, "notes_on_the_results": {"notes": ["The basins leave out 2% of the cell, where the density is under 0.001 electrons per bohr³."]}, "run_times": {"this_property": ["Our DFT code, r²SCAN single point with Bader charges (28 atoms, 75 k-points): 21 s on 16 vCPUs (AMD EPYC)."]}}